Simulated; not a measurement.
{"formula": "TiSe", "space_group": "P6_3/mmc", "property": "vacancy", "of": {"defect": "Se vacancy", "charge": 0}, "method": {"name": "r²SCAN supercell, relaxed in a fixed cell", "program": "dft", "known_error": "In 25 pure metals the vacancy's energy was 0.3 eV from the measured one on average and up to 1.1 eV off; no alloy or metallic compound was checked, and of magnetic compounds only two oxides, whose O vacancies were 0.3 and 0.9 eV too high."}, "notes": ["It is in an antiferromagnetic supercell of 48 atoms that repeats every 9.7 Å.", "In the compound the chemical potential of Se is at most its element's, and wherever it is lower, the vacancy costs less by as much.", "The remaining notes are on the crystal's structure and ground state.", "A real form can lie above another if it is made at high pressure or temperature. DFT can also misrank two forms, as r²SCAN puts rutile above anatase, and hcp Co above bcc.", "A non-collinear magnetic order, of which none was calculated, may be lower.", "Without a U, r²SCAN can turn an insulating sulfide or selenide with moments into a metal, as r²SCAN did GaV₄S₈ in our tests, though most such metals had no gap in HSE06 either."], "caution": "Some of these results are doubtful; see the notes after them.", "structure": {"cell": {"a": 3.549, "c": 6.62}, "sites": [["Ti", "2a", 0, 0, 0], ["Se", "2c", "1/3", "2/3", 0.25]], "relaxed_in": "r²SCAN", "starting_structure": "a measured one from the Crystallography Open Database"}, "values": {"formation_energy_with_its_atom_put_in_its_element_eV": 4.43, "the_same_with_no_atom_moved_eV": 4.51, "element_as": "trigonal Se (space group P3_121)", "change_of_net_moment_muB": 0.3}, "ground_state": {"method": "r²SCAN", "program": "dft", "energy_above_hull_meV_per_atom": 34, "magnetic_order": "antiferromagnetic"}, "notes_on_the_results": {"notes": ["Another defect let the crystal relax to a form that is 12 meV per atom lower, so the crystal is unstable at 0 K, and these numbers are for the undistorted form.", "Relaxing moves the nearest atoms: 6 Ti by between 0.08 Å inwards and 0.02 Å outwards.", "A learned potential (PET-OMat) finds the crystal itself ready to distort, which may be its own error, so DFT started from the undistorted crystal. Other minima weren't looked for, and one may be lower.", "The remaining notes are on the crystal's structure and ground state.", "Its volume ends 6% larger and its cell's c ends 6% longer than in the measured structure from which it began, which is beyond the usual error.", "The crystal lies 34 meV per atom above another structure of this formula, one built by analogy with a form of TiS, in space group P-6m2.", "Only some starts reach its moments, and DFT often gives such a metal moments that the real one lacks, so this one's may not be real.", "In its magnetic order, a distortion strains the crystal by up to 0.4%, which is averaged out in the structure that is given."]}, "run_times": {"this_property": ["The learned potential PET-OMat, relaxations of a supercell with a vacancy (47 atoms, 1 defect position): 41 s on 16 vCPUs (AMD EPYC).", "r²SCAN relaxation in a fixed cell, 2 runs (18 k-points, spin-polarised, 4 steps): 68 s (47 atoms) and 89 s (48 atoms) on 16 vCPUs (AMD EPYC).", "r²SCAN single point, 3 runs (spin-polarised): from 70 s (47 atoms, 18 k-points) to 6.6 min (47 atoms, 180 k-points) on 16 vCPUs, summing to 9.3 min.", "r²SCAN single point (8 atoms, 108 k-points, spin-polarised): 31 s on 4 vCPUs (AMD EPYC).", "Together these used 3.4 vCPU-hours.", "Its runs, timed or not, include those on the perfect crystal, but not any shared ones behind its element's energy."]}}